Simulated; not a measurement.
{"series": "Ions by the loss of O from MO3, in the gas", "what_changes": "the central atom, M", "about": "These values are gathered from the members' own records, and the series may have further members that aren't given here. A pair of members is compared in the methods that have both. The methods disagree on it if two put it in opposite orders, each by more than any stated margin, and it's otherwise too close to tell if one is within that margin. Signs are counted likewise. A percentage is null where the mean size is within the margin. Agreement between methods doesn't show that they're right.", "quantities": [{"quantity": "the threshold at 0 K of dissociative attachment, with the electron on what is lost, in eV", "methods_and_checks": ["A threshold is the least energy that an electron has to bring for the parts at rest, with no barrier or resonance calculated, and a negative one means that the step gives out energy. Single points in PySCF, in a triple-zeta basis with diffuse functions (quadruple zeta for CCSD(T)), on ωB97X-D3(BJ) structures, with a shared spin–orbit shift and, unless the value is vertical, zero-point energy. A member may never have been made. Each ion has the lowest form that any start reached. Other isomers weren't searched for, and may lie lower. Thresholds of attachment aren't checked against measurements."], "members": [{"member": "e⁻ + CrO3 → CrO2 + O⁻", "note": "ωB97M-V is 1.05 eV from CCSD(T) for this value, so the main value is unsure. CCSD(T) is unsure, since its triples move it by 1.39 eV for this value. Its own record has more doubts.", "ωB97M-V": 2.44, "PBE0-D3(BJ)": 2.59, "r²SCAN-D4": 3.52, "B2GP-PLYP-D3(BJ)": 4.49, "CCSD(T)": 3.49}, {"member": "e⁻ + MoO3 → MoO2 + O⁻", "note": "ωB97M-V is 0.36 eV from CCSD(T) for this value, so the main value is unsure.", "ωB97M-V": 4.23, "PBE0-D3(BJ)": 4.34, "r²SCAN-D4": 4.59, "B2GP-PLYP-D3(BJ)": 4.75, "CCSD(T)": 4.59}, {"member": "e⁻ + WO3 → WO2 + O⁻", "note": "In ωB97M-V, WO2 is a mixture of spins (⟨S²⟩ is 0.44, against 0.00 for a pure singlet), and no energy is corrected for that.", "ωB97M-V": 4.54, "PBE0-D3(BJ)": 4.72, "r²SCAN-D4": 4.88, "B2GP-PLYP-D3(BJ)": 4.97, "CCSD(T)": 4.72}, {"member": "e⁻ + MnO3 → MnO2 + O⁻", "note": "ωB97M-V is 0.72 eV from CCSD(T) for this value, so the main value is unsure. CCSD(T) is unsure, since its triples move it by 1.05 eV for this value. Its own record has more doubts.", "ωB97M-V": 2.01, "PBE0-D3(BJ)": 2.13, "r²SCAN-D4": 2.99, "B2GP-PLYP-D3(BJ)": 5.01, "CCSD(T)": 2.73}, {"member": "e⁻ + ReO3 → ReO2 + O⁻", "ωB97M-V": 4.9, "PBE0-D3(BJ)": 5.02, "r²SCAN-D4": 5.33, "B2GP-PLYP-D3(BJ)": 5.36, "CCSD(T)": 5.12}, {"member": "e⁻ + RuO3 → RuO2 + O⁻", "note": "ωB97M-V is 0.78 eV from CCSD(T) for this value, so the main value is unsure. CCSD(T) is unsure, since its triples move it by 0.61 eV for this value.", "ωB97M-V": 2.4, "PBE0-D3(BJ)": 2.8, "r²SCAN-D4": 3.54, "B2GP-PLYP-D3(BJ)": 3.42, "CCSD(T)": 3.19}, {"member": "e⁻ + OsO3 → OsO2 + O⁻", "ωB97M-V": 4.51, "PBE0-D3(BJ)": 4.64, "r²SCAN-D4": 4.89, "B2GP-PLYP-D3(BJ)": 5.02, "CCSD(T)": 4.81}, {"member": "e⁻ + RhO3 → RhO2 + O⁻", "note": "The double hybrid lies 1.05 eV outside the other functionals' range for this value. Either side may be wrong, as where one determinant describes a species badly. In ωB97M-V, RhO3 is a mixture of spins (⟨S²⟩ is 1.21, against 0.75 for a pure doublet), and no energy is corrected for that.", "ωB97M-V": 1.38, "PBE0-D3(BJ)": 1.74, "r²SCAN-D4": 2.25, "B2GP-PLYP-D3(BJ)": 0.33, "CCSD(T)": 1.37}, {"member": "e⁻ + IrO3 → IrO2 + O⁻", "note": "In the reference determinant of CCSD(T), IrO3 is a mixture of spins (⟨S²⟩ is 1.14, against 0.75 for a pure doublet), which makes CCSD(T) and B2GP-PLYP-D3(BJ) less sure.", "ωB97M-V": 2.63, "PBE0-D3(BJ)": 3.02, "r²SCAN-D4": 3.57, "B2GP-PLYP-D3(BJ)": 2.24, "CCSD(T)": 2.77}, {"member": "e⁻ + PtO3 → PtO2 + O⁻", "ωB97M-V": 0.87, "PBE0-D3(BJ)": 1.29, "r²SCAN-D4": 1.62, "B2GP-PLYP-D3(BJ)": 0.69, "CCSD(T)": 0.64}, {"member": "e⁻ + SO3 → SO2 + O⁻", "ωB97M-V": 1.96, "PBE0-D3(BJ)": 2.19, "r²SCAN-D4": 2.24, "B2GP-PLYP-D3(BJ)": 2.0, "CCSD(T)": 2.03}, {"member": "e⁻ + SeO3 → SeO2 + O⁻", "ωB97M-V": 0.47, "PBE0-D3(BJ)": 0.69, "r²SCAN-D4": 0.74, "B2GP-PLYP-D3(BJ)": 0.55, "CCSD(T)": 0.66}, {"member": "e⁻ + TeO3 → TeO2 + O⁻", "ωB97M-V": 0.23, "PBE0-D3(BJ)": 0.4, "r²SCAN-D4": 0.51, "B2GP-PLYP-D3(BJ)": 0.35, "CCSD(T)": 0.52}, {"member": "e⁻ + ClO3 → ClO2 + O⁻", "ωB97M-V": 0.04, "PBE0-D3(BJ)": 0.28, "r²SCAN-D4": 0.36, "B2GP-PLYP-D3(BJ)": 0.03, "CCSD(T)": 0.11}], "agreement": {"margin": 0.05, "all methods": {"on_each_member's_sign": {"agree": 13, "disagree": 0, "too_close_to_tell": 1}, "on_each_pair's_order": {"agree": 75, "disagree": 11, "too_close_to_tell": 5}}, "PBE0-D3(BJ) against ωB97M-V": {"on_each_member's_sign": {"agree": 13, "disagree": 0, "too_close_to_tell": 1}, "on_each_pair's_order": {"agree": 88, "disagree": 0, "too_close_to_tell": 3}, "mean_difference": 0.231, "mean_absolute_difference_as_percent_of_the_mean_size": 9.9, "mean_absolute_difference_in_changes_between_members_as_percent_of_their_mean_size": 6.6}, "r²SCAN-D4 against ωB97M-V": {"on_each_member's_sign": {"agree": 13, "disagree": 0, "too_close_to_tell": 1}, "on_each_pair's_order": {"agree": 85, "disagree": 0, "too_close_to_tell": 6}, "mean_difference": 0.601, "mean_absolute_difference_as_percent_of_the_mean_size": 25.8, "mean_absolute_difference_in_changes_between_members_as_percent_of_their_mean_size": 19.4}, "B2GP-PLYP-D3(BJ) against ωB97M-V": {"on_each_member's_sign": {"agree": 13, "disagree": 0, "too_close_to_tell": 1}, "on_each_pair's_order": {"agree": 77, "disagree": 8, "too_close_to_tell": 6}, "mean_difference": 0.471, "mean_absolute_difference_as_percent_of_the_mean_size": 30.2, "mean_absolute_difference_in_changes_between_members_as_percent_of_their_mean_size": 54.8}, "CCSD(T) against ωB97M-V": {"on_each_member's_sign": {"agree": 13, "disagree": 0, "too_close_to_tell": 1}, "on_each_pair's_order": {"agree": 84, "disagree": 2, "too_close_to_tell": 5}, "mean_difference": 0.296, "mean_absolute_difference_as_percent_of_the_mean_size": 14.2, "mean_absolute_difference_in_changes_between_members_as_percent_of_their_mean_size": 19.3}}}, {"quantity": "the threshold at 0 K of dissociative ionisation, in eV", "methods_and_checks": ["A threshold is the least energy that an electron has to bring for the parts at rest, with no barrier or resonance calculated, and a negative one means that the step gives out energy. Single points in PySCF, in a triple-zeta basis with diffuse functions (quadruple zeta for CCSD(T)), on ωB97X-D3(BJ) structures, with a shared spin–orbit shift and, unless the value is vertical, zero-point energy. A member may never have been made. Each ion has the lowest form that any start reached. Other isomers weren't searched for, and may lie lower. The check that follows covers only the members that are marked as within it. On 16 measured thresholds of dissociative ionisation (of halomethanes, three hydrides and three carbonyls), ωB97M-V is off by a mean of 0.25 eV (2.1%), which passes the limit of 3% that was set beforehand, as do its trends."], "members": [{"member": "e⁻ + CrO3 → CrO2⁺ + O + 2 e⁻", "note": "ωB97M-V is 0.49 eV from CCSD(T) for this value, so the main value is unsure. CCSD(T) is unsure, since its triples move it by 0.92 eV for this value.", "ωB97M-V": 13.77, "PBE0-D3(BJ)": 13.86, "r²SCAN-D4": 14.51, "B2GP-PLYP-D3(BJ)": 14.54, "CCSD(T)": 14.26}, {"member": "e⁻ + MoO3 → MoO2⁺ + O + 2 e⁻", "note": "In the reference determinant of B2GP-PLYP-D3(BJ), MoO2⁺ is a mixture of spins (⟨S²⟩ is 0.91, against 0.75 for a pure doublet), which makes B2GP-PLYP-D3(BJ) less sure.", "ωB97M-V": 14.33, "PBE0-D3(BJ)": 14.39, "r²SCAN-D4": 14.72, "B2GP-PLYP-D3(BJ)": 14.73, "CCSD(T)": 14.44}, {"member": "e⁻ + WO3 → WO2⁺ + O + 2 e⁻", "ωB97M-V": 14.83, "PBE0-D3(BJ)": 14.8, "r²SCAN-D4": 15.06, "B2GP-PLYP-D3(BJ)": 14.93, "CCSD(T)": 14.8}, {"member": "e⁻ + MnO3 → MnO2⁺ + O + 2 e⁻", "note": "The methods disagree on the spin of MnO2⁺: the singlet is lower in B2GP-PLYP-D3(BJ), by up to 2.97 eV. The relaxed MnO2⁺ is taken as the triplet in every method. ωB97M-V is 0.37 eV from CCSD(T) for this value, so the main value is unsure. Its own record has more doubts.", "ωB97M-V": 13.77, "PBE0-D3(BJ)": 13.81, "r²SCAN-D4": 14.58, "CCSD(T)": 14.14}, {"member": "e⁻ + ReO3 → ReO2⁺ + O + 2 e⁻", "note": "The singlet of ReO2⁺ lies too close to its triplet to be sure of its spin.", "ωB97M-V": 15.71, "PBE0-D3(BJ)": 15.68, "r²SCAN-D4": 15.99, "B2GP-PLYP-D3(BJ)": 15.69, "CCSD(T)": 15.7}, {"member": "e⁻ + RuO3 → RuO2⁺ + O + 2 e⁻", "note": "ωB97M-V is 0.47 eV from CCSD(T) for this value, so the main value is unsure. CCSD(T) is unsure, since its triples move it by 0.65 eV for this value.", "ωB97M-V": 13.95, "PBE0-D3(BJ)": 14.06, "r²SCAN-D4": 14.58, "B2GP-PLYP-D3(BJ)": 14.89, "CCSD(T)": 14.41}, {"member": "e⁻ + OsO3 → OsO2⁺ + O + 2 e⁻", "note": "In ωB97M-V, OsO2⁺ is a mixture of spins (⟨S²⟩ is 0.90, against 0.75 for a pure doublet), and no energy is corrected for that.", "ωB97M-V": 15.97, "PBE0-D3(BJ)": 15.96, "r²SCAN-D4": 16.23, "B2GP-PLYP-D3(BJ)": 16.17, "CCSD(T)": 16.06}, {"member": "e⁻ + RhO3 → RhO2⁺ + O + 2 e⁻", "note": "In ωB97M-V, RhO3 is a mixture of spins (⟨S²⟩ is 1.21, against 0.75 for a pure doublet), and no energy is corrected for that. In ωB97M-V, RhO2⁺ is a mixture of spins (⟨S²⟩ is 0.52, against 0.00 for a pure singlet), and no energy is corrected for that.", "ωB97M-V": 12.81, "PBE0-D3(BJ)": 13.06, "r²SCAN-D4": 13.6, "B2GP-PLYP-D3(BJ)": 13.07, "CCSD(T)": 13.02}, {"member": "e⁻ + IrO3 → IrO2⁺ + O + 2 e⁻", "note": "The double hybrid lies 0.91 eV outside the other functionals' range for this value. Either side may be wrong, as where one determinant describes a species badly. In the reference determinant of CCSD(T), IrO3 is a mixture of spins (⟨S²⟩ is 1.14, against 0.75 for a pure doublet), which makes CCSD(T) and B2GP-PLYP-D3(BJ) less sure.", "ωB97M-V": 14.73, "PBE0-D3(BJ)": 14.96, "r²SCAN-D4": 15.45, "B2GP-PLYP-D3(BJ)": 13.82, "CCSD(T)": 14.51}, {"member": "e⁻ + PtO3 → PtO2⁺ + O + 2 e⁻", "note": "ωB97M-V is 0.45 eV from CCSD(T) for this value, so the main value is unsure. CCSD(T) is unsure, since its triples move it by 0.91 eV for this value. Its own record has more doubts.", "ωB97M-V": 13.65, "PBE0-D3(BJ)": 13.98, "r²SCAN-D4": 14.6, "B2GP-PLYP-D3(BJ)": 15.1, "CCSD(T)": 14.1}, {"member": "e⁻ + SO3 → SO2⁺ + O + 2 e⁻", "ωB97M-V": 15.8, "PBE0-D3(BJ)": 15.77, "r²SCAN-D4": 15.74, "B2GP-PLYP-D3(BJ)": 15.61, "CCSD(T)": 15.73}, {"member": "e⁻ + SeO3 → SeO2⁺ + O + 2 e⁻", "ωB97M-V": 13.5, "PBE0-D3(BJ)": 13.57, "r²SCAN-D4": 13.71, "B2GP-PLYP-D3(BJ)": 13.75, "CCSD(T)": 13.79}, {"member": "e⁻ + TeO3 → TeO2⁺ + O + 2 e⁻", "note": "ωB97M-V is 0.42 eV from CCSD(T) for this value, so the main value is unsure. In the reference determinant of CCSD(T), TeO2⁺ is a mixture of spins (⟨S²⟩ is 0.92, against 0.75 for a pure doublet), which makes CCSD(T) less sure.", "ωB97M-V": 12.4, "PBE0-D3(BJ)": 12.42, "r²SCAN-D4": 12.65, "B2GP-PLYP-D3(BJ)": 12.61, "CCSD(T)": 12.82}, {"member": "e⁻ + ClO3 → ClO2⁺ + O + 2 e⁻", "ωB97M-V": 12.05, "PBE0-D3(BJ)": 12.32, "r²SCAN-D4": 12.44, "B2GP-PLYP-D3(BJ)": 11.83, "CCSD(T)": 11.84}]}, {"quantity": "the threshold at 0 K of dissociative attachment, with the electron on what remains, in eV", "methods_and_checks": ["A threshold is the least energy that an electron has to bring for the parts at rest, with no barrier or resonance calculated, and a negative one means that the step gives out energy. Single points in PySCF, in a triple-zeta basis with diffuse functions (quadruple zeta for CCSD(T)), on ωB97X-D3(BJ) structures, with a shared spin–orbit shift and, unless the value is vertical, zero-point energy. A member may never have been made. Each ion has the lowest form that any start reached. Other isomers weren't searched for, and may lie lower. Thresholds of attachment aren't checked against measurements."], "members": [{"member": "e⁻ + CrO3 → CrO2⁻ + O", "note": "ωB97M-V is 1.03 eV from CCSD(T) for this value, so the main value is unsure. CCSD(T) is unsure, since its triples move it by 1.90 eV for this value. Its own record has more doubts.", "ωB97M-V": 1.41, "PBE0-D3(BJ)": 1.45, "r²SCAN-D4": 2.5, "B2GP-PLYP-D3(BJ)": 3.67, "CCSD(T)": 2.44}, {"member": "e⁻ + MoO3 → MoO2⁻ + O", "note": "CCSD(T) is unsure, since its triples move it by 0.87 eV for this value.", "ωB97M-V": 3.61, "PBE0-D3(BJ)": 3.65, "r²SCAN-D4": 4.11, "B2GP-PLYP-D3(BJ)": 4.25, "CCSD(T)": 3.91}, {"member": "e⁻ + WO3 → WO2⁻ + O", "note": "In the reference determinant of CCSD(T), WO2⁻ is a mixture of spins (⟨S²⟩ is 1.09, against 0.75 for a pure doublet), which makes CCSD(T) and B2GP-PLYP-D3(BJ) less sure.", "ωB97M-V": 3.83, "PBE0-D3(BJ)": 3.99, "r²SCAN-D4": 4.27, "B2GP-PLYP-D3(BJ)": 4.38, "CCSD(T)": 4.05}, {"member": "e⁻ + MnO3 → MnO2⁻ + O", "note": "ωB97M-V is 0.93 eV from CCSD(T) for this value, so the main value is unsure. CCSD(T) is unsure, since its triples move it by 1.67 eV for this value. Its own record has more doubts.", "ωB97M-V": 0.94, "PBE0-D3(BJ)": 1.06, "r²SCAN-D4": 2.34, "B2GP-PLYP-D3(BJ)": 3.96, "CCSD(T)": 1.87}, {"member": "e⁻ + ReO3 → ReO2⁻ + O", "ωB97M-V": 3.76, "PBE0-D3(BJ)": 4.03, "r²SCAN-D4": 4.54, "B2GP-PLYP-D3(BJ)": 4.29, "CCSD(T)": 4.05}, {"member": "e⁻ + RuO3 → RuO2⁻ + O", "note": "ωB97M-V is 0.70 eV from CCSD(T) for this value, so the main value is unsure. CCSD(T) is unsure, since its triples move it by 0.89 eV for this value.", "ωB97M-V": 1.61, "PBE0-D3(BJ)": 1.89, "r²SCAN-D4": 2.66, "B2GP-PLYP-D3(BJ)": 2.68, "CCSD(T)": 2.31}, {"member": "e⁻ + OsO3 → OsO2⁻ + O", "note": "CCSD(T) is unsure, since its triples move it by 0.64 eV for this value.", "ωB97M-V": 3.0, "PBE0-D3(BJ)": 3.21, "r²SCAN-D4": 3.7, "B2GP-PLYP-D3(BJ)": 3.58, "CCSD(T)": 3.3}, {"member": "e⁻ + RhO3 → RhO2⁻ + O", "note": "The double hybrid lies 0.87 eV outside the other functionals' range for this value. Either side may be wrong, as where one determinant describes a species badly. In ωB97M-V, RhO3 is a mixture of spins (⟨S²⟩ is 1.21, against 0.75 for a pure doublet), and no energy is corrected for that.", "ωB97M-V": 0.12, "PBE0-D3(BJ)": 0.54, "r²SCAN-D4": 1.2, "B2GP-PLYP-D3(BJ)": -0.75, "CCSD(T)": 0.06}, {"member": "e⁻ + IrO3 → IrO2⁻ + O", "note": "In the reference determinant of CCSD(T), IrO3 is a mixture of spins (⟨S²⟩ is 1.14, against 0.75 for a pure doublet), which makes CCSD(T) and B2GP-PLYP-D3(BJ) less sure.", "ωB97M-V": 0.59, "PBE0-D3(BJ)": 0.93, "r²SCAN-D4": 1.55, "B2GP-PLYP-D3(BJ)": 0.18, "CCSD(T)": 0.57}, {"member": "e⁻ + PtO3 → PtO2⁻ + O", "ωB97M-V": -0.64, "PBE0-D3(BJ)": -0.23, "r²SCAN-D4": 0.38, "B2GP-PLYP-D3(BJ)": -0.35, "CCSD(T)": -0.52}, {"member": "e⁻ + SO3 → SO2⁻ + O", "ωB97M-V": 2.27, "PBE0-D3(BJ)": 2.26, "r²SCAN-D4": 2.44, "B2GP-PLYP-D3(BJ)": 2.21, "CCSD(T)": 2.32}, {"member": "e⁻ + SeO3 → SeO2⁻ + O", "ωB97M-V": -0.01, "PBE0-D3(BJ)": 0.06, "r²SCAN-D4": 0.3, "B2GP-PLYP-D3(BJ)": 0.11, "CCSD(T)": 0.26}, {"member": "e⁻ + TeO3 → TeO2⁻ + O", "note": "ωB97M-V is 0.40 eV from CCSD(T) for this value, so the main value is unsure.", "ωB97M-V": -0.62, "PBE0-D3(BJ)": -0.56, "r²SCAN-D4": -0.26, "B2GP-PLYP-D3(BJ)": -0.39, "CCSD(T)": -0.22}, {"member": "e⁻ + ClO3 → ClO2⁻ + O", "ωB97M-V": -0.61, "PBE0-D3(BJ)": -0.3, "r²SCAN-D4": 0.01, "B2GP-PLYP-D3(BJ)": -0.62, "CCSD(T)": -0.64}], "agreement": {"margin": 0.05, "all methods": {"on_each_member's_sign": {"agree": 10, "disagree": 2, "too_close_to_tell": 2}, "on_each_pair's_order": {"agree": 73, "disagree": 16, "too_close_to_tell": 2}}, "PBE0-D3(BJ) against ωB97M-V": {"on_each_member's_sign": {"agree": 13, "disagree": 0, "too_close_to_tell": 1}, "on_each_pair's_order": {"agree": 87, "disagree": 0, "too_close_to_tell": 4}, "mean_difference": 0.194, "mean_absolute_difference_as_percent_of_the_mean_size": 11.9, "mean_absolute_difference_in_changes_between_members_as_percent_of_their_mean_size": 8.7}, "r²SCAN-D4 against ωB97M-V": {"on_each_member's_sign": {"agree": 11, "disagree": 1, "too_close_to_tell": 2}, "on_each_pair's_order": {"agree": 84, "disagree": 4, "too_close_to_tell": 3}, "mean_difference": 0.749, "mean_absolute_difference_as_percent_of_the_mean_size": 45.5, "mean_absolute_difference_in_changes_between_members_as_percent_of_their_mean_size": 21.7}, "B2GP-PLYP-D3(BJ) against ωB97M-V": {"on_each_member's_sign": {"agree": 12, "disagree": 1, "too_close_to_tell": 1}, "on_each_pair's_order": {"agree": 75, "disagree": 12, "too_close_to_tell": 4}, "mean_difference": 0.567, "mean_absolute_difference_as_percent_of_the_mean_size": 46.2, "mean_absolute_difference_in_changes_between_members_as_percent_of_their_mean_size": 54.6}, "CCSD(T) against ωB97M-V": {"on_each_member's_sign": {"agree": 13, "disagree": 0, "too_close_to_tell": 1}, "on_each_pair's_order": {"agree": 83, "disagree": 3, "too_close_to_tell": 5}, "mean_difference": 0.321, "mean_absolute_difference_as_percent_of_the_mean_size": 20.5, "mean_absolute_difference_in_changes_between_members_as_percent_of_their_mean_size": 19.4}}}]}